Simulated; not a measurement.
{"formula": "SrZnOSe", "space_group": "P2_12_12_1", "property": "spin–orbit splittings at the band edges", "method": {"name": "r²SCAN with spin–orbit coupling", "program": "dft", "known_error": "In our tests on 11 semiconductors with no atom heavier than tellurium, r²SCAN's split-off energies were typically 5% under the measured ones (in Carrier and Wei, arXiv:cond-mat/0403409), while its gaps are usually too narrow, and its spin splittings have had only one test against measurement (Sakano et al., arXiv:1205.3005)."}, "notes": ["The bands, and so the gap, were made self-consistent with spin–orbit coupling, with no atom moved.", "Coordinates of k are in the reciprocal axes of the conventional cell.", "The remaining notes are on the crystal's structure and ground state.", "The gap in r²SCAN is typically 20 to 30% too narrow, by our tests."], "caution": "Some of these results are doubtful; see the notes after them.", "values": {"r²SCAN_gap_without_the_coupling_eV": 2.77, "r²SCAN_gap_with_the_coupling_eV": 2.7, "valence_top_at": "near k = (0, 0.04, 0)", "conduction_bottom_at": "Γ", "valence_spin_splitting_meV": 9, "valence_spin_splitting_coefficient_α_eV_Å": 0.12, "conduction_spin_splitting_meV": 0, "conduction_spin_splitting_coefficient_α_eV_Å": "under 0.05"}, "structure": {"cell": {"a": 6.043, "b": 6.931, "c": 7.758}, "sites": [["Sr", "4a", 0.0987, 0.0144, 0.157], ["Zn", "4a", 0.0831, 0.6687, 0.8957], ["O", "4a", 0.1266, 0.2145, 0.4147], ["Se", "4a", 0.1096, 0.3177, 0.8547]], "relaxed_in": "r²SCAN", "starting_structure": "a calculated one from the Open Quantum Materials Database"}, "ground_state": {"method": "r²SCAN", "program": "dft", "energy_above_hull_meV_per_atom": 53, "magnetic_order": "none"}, "notes_on_the_results": {"notes": ["Without the coupling, the valence edge at Γ has three levels within 230 meV. With it, the second pair of levels there lies 110 meV lower than the first, and the third 363 meV lower. The closest fit to one threefold level has a split-off energy of 243 meV. That doesn't count as a value, since without the coupling another level lies only 267 meV beyond them, and may be among those pairs.", "Without the coupling, the conduction edge isn't a threefold level that lies clear of the other bands, so it gets no split-off energy.", "Spins at the valence edge: the band's two branches lie 8.8 meV apart. The edge lies 0.038 Å⁻¹ from Γ, where time reversal makes them meet, and 1.4 meV higher than the band there. Near Γ they part by 2αk, with a linear coefficient α of 0.12 eV Å along [0 1 0] and next to nothing across it. The spins keep mostly to one axis, along [0 1 0]. Their component along it makes up 99% of their squared length, with each direction of k weighted by its splitting squared. Rashba's pattern makes up 0% of the spins' squared length, with the same weights.", "Spins at the conduction edge: the band's two branches lie within 1 meV of each other. Near Γ they have no splitting that is linear in k, or one with a coefficient under 0.05 eV Å. The fit gives about 0.011, which is too small to be resolved here.", "The remaining notes are on the crystal's structure and ground state.", "Another structure of this formula, one from OQMD in space group P6_3mc, lies 53 meV per atom below the crystal."]}, "run_times": {"this_property": ["r²SCAN+SOC single point with band energies (16 atoms, 36 k-points, with a search for the band edges over many further k-points): 1.7 min on 16 vCPUs (Intel Xeon)."]}}